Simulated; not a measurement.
{"formula": "Y6Ni2Pd", "space_group": "Immm", "property": "orbital make-up of the electronic states", "method": {"name": "r²SCAN, with Löwdin's projections of the states", "program": "our DFT code", "known_error": "In our tests on 61 crystals, our DFT code and VASP agreed within 0.05 eV on a centre and 1 point on a share nine times in ten, but another choice of orbitals often changes a share by 10 to 60% of itself, and typically moves a centre by 0.1 eV, or by 0.3 for an early metal's d and 0.7 for a metal's p."}, "notes": ["Our DFT code projects the states on free atoms' orbitals, made orthogonal by Löwdin's method, and our own script averages over energy, so counts and shares are approximate.", "A shell's centre is the mean energy of the middle 80% of its filled states, over all its element's atoms, and its marks are the means around their 10% and 90% points. Its count includes its share of the bonds, so a formally empty shell has one too.", "Energies are from the Fermi level, and states are counted down to −12 eV, or −17 for Y 4d. A shell may have gaps between its marks, so its centre is a mean and needn't be a level. Weight in a distant band can pull a mark far out, and the centre too.", "Densities of states are of both spins, and are converged to about 5%, except beside narrow peaks and in dips. Those at the Fermi level are averaged over about 0.1 eV, so beside a steep edge they take in its tail.", "The rest of the states lies in shells that aren't named, such as most elements' outer s, or in no orbital, as between the atoms. Most metals' empty p shells aren't projected on, so their neighbours' counts and shares take in part of that weight.", "The d shell of Y is wide enough to take in part of the neighbours' states, so its weight in the filled states and at the Fermi level can be too high."], "structure": {"cell": {"a": 9.486, "b": 9.579, "c": 9.599}, "sites": [["Y", "8l", 0, 0.3129, 0.2478], ["Y", "8m", 0.1885, 0, 0.1718], ["Y", "8n", 0.2714, 0.3231, 0], ["Ni", "4g", 0, 0.159, 0], ["Ni", "4i", 0, 0, 0.3832], ["Pd", "2b", 0, 0.5, 0.5], ["Pd", "2d", 0.5, 0, 0.5]], "relaxed_in": "r²SCAN", "starting_structure": "a calculated one from the Alexandria database"}, "values": {"filled_shells": {"Y 4d": {"electrons_per_atom": 2.1, "centre_eV": -1.54, "lower_mark_eV": -3.4, "upper_mark_eV": -0.2}, "Ni 3d": {"electrons_per_atom": 8.9, "centre_eV": -2.06, "lower_mark_eV": -2.8, "upper_mark_eV": -1.2}, "Pd 4d": {"electrons_per_atom": 9.3, "centre_eV": -3.3, "lower_mark_eV": -3.7, "upper_mark_eV": -2.6}}, "states_at_the_fermi_level_per_eV_per_atom": 0.83, "mean_states_per_eV_per_atom_in_ranges_from_the_fermi_level": {"−1.5 to 0 eV": 0.8, "−0.3 to 0 eV": 0.85, "0 to 0.3 eV": 0.93, "0 to 1.5 eV": 1.11}, "shares_at_the_fermi_level_percent": {"Y 4d": 73, "Ni 3d": 8, "Pd 4d": 2, "the rest": 17}, "states_at_the_fermi_level_per_eV_per_atom_of_its_element": {"Y 4d": 0.91, "Ni 3d": 0.29, "Pd 4d": 0.16}}, "ground_state": {"method": "r²SCAN", "program": "our DFT code", "energy_above_hull_meV_per_atom": 24, "magnetic_order": "none"}, "notes_on_the_results": {"notes": ["Within 1.5 eV of the Fermi level the density of states, per eV and atom and averaged over about 0.1 eV, is highest (1.72) at +1.10 eV. Within 1.5 eV of the Fermi level it is lowest (0.54) at −1.10 eV."]}, "run_times": {"this_property": ["Our DFT code, r²SCAN single point with density of states (18 atoms, 6×6×6 k-mesh, 10×10×10 k-mesh for the density of states): 87 s on 16 vCPUs (AMD EPYC)."]}}